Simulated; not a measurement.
{"material": "amorphous Hf₅₂Nb₂₀La₁₄Ti₁₄ oxide", "family": "optical oxide films and glasses", "design": {"base": "Hf", "second": "Nb", "second_percent": 20, "third": "La", "third_percent": 14, "fourth": "Ti", "fourth_percent": 14}, "nominal_atomic_percent": {"Hf": 17.16, "La": 4.62, "Nb": 6.6, "O": 67.0, "Ti": 4.62}, "method": "One cell of this glass, which learned potentials quenched from the melt and DFT then relaxed. One cell's values scatter about the glass's. Springs kept the hot anions from pairing. So fast a quench leaves more disorder than a real glass has, and the composition may really crystallise or unmix. VASP then calculated the cells in r²SCAN+rVV10 at one k-point, without spin. A cell counts as relaxed if no force is over 0.15 eV/Å. A learned potential proposes how the ions follow a strain or a field, and directions in which it slides are pinned. That can leave one cell's modulus a fifth too high. The moduli are Voigt's averages, an upper bound. Neighbours are counted within 1.32 times the cation's usual distance to its three nearest anions, and their means are over the cations. The mean bond length averages each kind of bond's median. The formation energy is from the elements' crystals and molecules, whose runs had their own cutoff and k-meshes, with no correction. The electrons' responses are plain r²SCAN's. The spectrum is of independent electrons on a finer mesh, with the empty bands raised by HSE06's shift. Tauc's line is fitted where α is 30,000 to 200,000 per cm, and no gap is given where it ends well below the cells' lowest transitions. The index is at 633 nm, from ε∞ in a finite field, with that spectrum's dispersion.", "check_against_measurements": {"summary": "Against measurements on dense films and bulk glasses of oxides and oxynitrides, this method's mean error, and its root-mean-square error in a change, were: density 1% low and 5% (45 cases); Young's modulus 18% low and 21% (29 cases); index 1% high and 3% (34 cases); dielectric constant κ 3% low and 37% (76 cases); Tauc gap 13% low and 23% (31 cases, and 1 with no value). Over amorphous materials of all sorts, they were 1% high and 2% for 50 bond lengths, and 1% high and 13% for 53 coordination numbers. No formation energy or thermal conductivity was compared.", "properties": {"density": {"bar": "met", "least_change_taken_as_resolved": "12%"}, "Young's modulus": {"bar": "missed, with an error in a change of 21% (23% among films), against a bar of 11% and 64% for predicting no change", "least_change_taken_as_resolved": "26%"}, "refractive index": {"bar": "missed, with an error in a change of 4.1% among films, against a bar of 3.5% and 19% for predicting no change", "least_change_taken_as_resolved": "7%"}, "dielectric constant κ": {"bar": "missed, with an error in a change of 37% (45% among films), against a bar of 15% and 90% for predicting no change", "least_change_taken_as_resolved": "57%"}, "Tauc gap": {"bar": "missed, with an error in a change of 23%, against a bar of 9% and 39% for predicting no change", "least_change_taken_as_resolved": "26%"}, "mean bond length": {"bar": "missed, with an error in a change of 2.7% among films, against a bar of 2% and 22% for predicting no change", "least_change_taken_as_resolved": "4%"}, "mean coordination number": {"bar": "missed, with an error in a change of 13% (15% among films), against a bar of 10% and 69% for predicting no change", "least_change_taken_as_resolved": "17%"}}}, "atoms_in_the_cell": {"Hf": 17, "La": 4, "Nb": 6, "O": 65, "Ti": 5}, "density_g_per_cm3": 7.129, "youngs_modulus_gpa": 123.571, "mean_coordination": 6.094, "mean_bond_length_angstrom": 2.095, "formation_energy_ev_per_atom": -3.498, "bulk_modulus_gpa": 115.597, "shear_modulus_gpa": 46.742, "failures": [], "structure_from_the_learned_potential": {"cubic_cell_side_angstrom": 10.826, "positions_angstrom": {"Hf": [[1.435, 8.944, 6.782], [4.401, 10.098, 5.877], [7.59, 2.862, 1.734], [6.653, 6.504, 0.393], [3.928, 8.644, 8.99], [8.138, 6.603, 3.37], [6.811, 1.167, 4.879], [10.272, 2.539, 4.068], [7.149, 9.705, 9.024], [5.541, 4.371, 4.247], [4.047, 1.789, 2.82], [0.104, 5.973, 6.03], [4.976, 1.433, 10.487], [8.28, 4.056, 6.213], [4.319, 2.462, 6.867], [8.97, 8.795, 5.609], [8.797, 6.805, 8.519]], "La": [[0.171, 9.339, 10.068], [10.013, 5.14, 0.487], [6.172, 4.258, 8.938], [2.987, 4.544, 0.414]], "Nb": [[1.075, 10.389, 3.69], [4.584, 7.401, 3.68], [2.449, 4.416, 4.273], [8.079, 9.775, 2.037], [0.709, 1.359, 7.253], [3.1, 5.705, 7.388]], "O": [[0.051, 9.487, 5.223], [1.914, 4.523, 6.178], [4.109, 5.703, 4.905], [6.408, 2.773, 0.19], [5.296, 8.882, 2.708], [3.619, 2.378, 0.861], [7.672, 0.714, 2.748], [6.239, 3.164, 5.821], [7.219, 7.773, 9.685], [6.826, 9.858, 0.386], [1.329, 3.206, 3.505], [1.929, 7.02, 6.442], [2.379, 5.289, 8.957], [10.3, 2.178, 8.297], [8.961, 10.561, 8.933], [1.214, 5.92, 4.096], [1.353, 6.187, 1.093], [2.48, 9.812, 5.096], [9.983, 6.513, 2.401], [7.926, 8.39, 7.402], [4.993, 0.48, 1.571], [10.058, 7.163, 9.971], [7.77, 10.45, 5.575], [5.463, 0.86, 6.617], [7.929, 2.95, 7.964], [3.764, 4.162, 2.819], [3.193, 9.869, 7.448], [4.473, 4.438, 7.212], [8.519, 2.306, 5.058], [4.972, 0.436, 4.224], [7.113, 7.601, 5.078], [0.411, 1.274, 5.406], [7.504, 4.955, 4.508], [10.737, 0.861, 2.825], [5.632, 9.211, 7.694], [9.538, 3.121, 2.299], [6.756, 0.878, 9.28], [9.611, 5.255, 7.443], [5.162, 5.302, 10.726], [4.75, 8.183, 5.474], [6.063, 2.733, 3.119], [7.535, 7.751, 1.734], [5.818, 6.146, 2.959], [0.575, 10.452, 7.868], [2.454, 1.896, 7.327], [2.996, 7.315, 2.874], [3.801, 2.906, 4.875], [10.141, 4.186, 5.265], [10.388, 7.818, 7.164], [9.536, 6.854, 4.931], [0.921, 8.954, 2.519], [2.494, 0.57, 3.039], [0.767, 0.626, 0.003], [8.766, 8.874, 3.541], [4.352, 10.322, 10.097], [4.493, 2.533, 8.921], [0.765, 3.345, 0.491], [1.996, 8.31, 8.934], [7.721, 4.976, 1.675], [8.998, 2.101, 0.037], [7.976, 5.443, 9.942], [9.479, 9.969, 0.998], [4.781, 7.94, 0.026], [7.05, 5.879, 7.223], [4.514, 6.969, 7.861]], "Ti": [[5.123, 9.523, 0.968], [0.95, 7.033, 2.574], [6.282, 7.515, 6.71], [10.76, 1.816, 0.929], [8.536, 1.59, 9.113]]}}, "structure_relaxed_by_dft": {"cubic_cell_side_angstrom": 10.812, "positions_angstrom": {"Hf": [[1.435, 8.928, 6.766], [4.386, 10.094, 5.861], [7.58, 2.85, 1.733], [6.647, 6.48, 0.407], [3.928, 8.636, 8.985], [8.122, 6.6, 3.375], [6.805, 1.179, 4.878], [10.263, 2.544, 4.057], [7.141, 9.685, 9.027], [5.544, 4.372, 4.249], [4.044, 1.789, 2.826], [0.101, 5.956, 6.022], [4.97, 1.435, 10.477], [8.277, 4.046, 6.207], [4.314, 2.461, 6.858], [8.963, 8.779, 5.607], [8.786, 6.784, 8.506]], "La": [[0.175, 9.319, 10.057], [9.984, 5.135, 0.506], [6.154, 4.268, 8.914], [2.973, 4.526, 0.39]], "Nb": [[1.066, 10.386, 3.689], [4.585, 7.395, 3.687], [2.454, 4.42, 4.254], [8.056, 9.76, 2.041], [0.703, 1.356, 7.222], [3.107, 5.711, 7.363]], "O": [[0.051, 9.458, 5.206], [1.914, 4.514, 6.16], [4.11, 5.712, 4.912], [6.405, 2.774, 0.183], [5.302, 8.881, 2.721], [3.614, 2.38, 0.867], [7.667, 0.731, 2.742], [6.24, 3.162, 5.822], [7.195, 7.741, 9.665], [6.812, 9.842, 0.383], [1.334, 3.208, 3.483], [1.931, 7.01, 6.42], [2.384, 5.265, 8.927], [10.273, 2.169, 8.267], [8.954, 10.543, 8.922], [1.196, 5.916, 4.088], [1.353, 6.169, 1.099], [2.474, 9.809, 5.084], [9.97, 6.524, 2.413], [7.914, 8.374, 7.395], [4.994, 0.482, 1.571], [10.033, 7.167, 9.966], [7.774, 10.44, 5.569], [5.459, 0.859, 6.602], [7.901, 2.943, 7.968], [3.771, 4.179, 2.819], [3.186, 9.838, 7.438], [4.471, 4.439, 7.168], [8.521, 2.298, 5.06], [4.968, 0.444, 4.212], [7.083, 7.59, 5.071], [0.42, 1.248, 5.366], [7.509, 4.943, 4.502], [10.709, 0.863, 2.809], [5.625, 9.207, 7.697], [9.524, 3.134, 2.294], [6.745, 0.861, 9.277], [9.603, 5.229, 7.445], [5.151, 5.295, 10.712], [4.735, 8.179, 5.477], [6.057, 2.736, 3.124], [7.521, 7.743, 1.733], [5.817, 6.138, 2.961], [0.559, 10.438, 7.836], [2.458, 1.865, 7.3], [2.995, 7.305, 2.883], [3.804, 2.907, 4.86], [10.141, 4.176, 5.263], [10.375, 7.8, 7.157], [9.502, 6.834, 4.944], [0.932, 8.956, 2.499], [2.484, 0.583, 3.039], [0.784, 0.623, 0.005], [8.741, 8.855, 3.546], [4.335, 10.313, 10.09], [4.488, 2.541, 8.906], [0.752, 3.342, 0.477], [1.996, 8.288, 8.931], [7.707, 4.976, 1.677], [8.981, 2.095, 0.046], [7.972, 5.425, 9.934], [9.455, 9.952, 0.998], [4.769, 7.933, 0.028], [7.052, 5.863, 7.202], [4.531, 6.958, 7.857]], "Ti": [[5.108, 9.511, 0.975], [0.946, 7.032, 2.573], [6.272, 7.508, 6.715], [10.747, 1.808, 0.925], [8.519, 1.587, 9.107]]}}, "run_times": ["melt and quench on the learned potential PET-MAD-S 1.6 (with VASP's single points, to correct its pressure), 6 runs (97 to 103 atoms): 6,191 to 12,297 s each on 4 vCPUs (AMD EPYC).", "r²SCAN+rVV10 relaxation in VASP, 6 runs (97 to 103 atoms): 416 to 2,575 s each on 16 vCPUs (AMD EPYC, Intel Xeon).", "r²SCAN response to a field in VASP, 4 runs (97 to 103 atoms): 1,528 to 6,321 s each on 16 vCPUs (AMD EPYC, Intel Xeon).", "r²SCAN+rVV10 force constants in VASP, 4 runs (97 to 103 atoms): 929 to 1,795 s each on 16 vCPUs (AMD EPYC, Intel Xeon).", "r²SCAN+rVV10 elastic constants in VASP, 6 runs (97 to 103 atoms): 1,405 to 3,349 s each on 16 vCPUs (AMD EPYC, Intel Xeon).", "HSE06 levels in VASP, 4 runs (97 to 103 atoms): 373 to 429 s each on 16 vCPUs (AMD EPYC, Intel Xeon).", "r²SCAN optical spectrum in VASP, 4 runs (97 to 103 atoms): 687 to 1,454 s each on 16 vCPUs (AMD EPYC, Intel Xeon).", "r²SCAN response to a field in VASP (again, by damped steps, as the Born charges had missed their sum rule) (97 atoms): 2,744 s on 16 vCPUs (Intel Xeon)."]}